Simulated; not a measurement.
{"formula": "FeSbS", "space_group": "P2_1/c", "property": "electronic permittivity and Born charges", "method": {"name": "HSE06 perturbation theory, with the ions held, on the structure from r²SCAN", "program": "dft", "known_error": "In our tests of HSE06 on 19 crystals without moments, the electronic permittivity was typically 2% from the measured one, and at worst 35% too low."}, "notes": ["Those differ slightly, which adds to the error of any difference between the runs, and can by itself fail a check.", "The indices and the reflectance, at normal incidence, hold well below the gap and above the vibrations, and the polarisability is by Clausius and Mossotti's relation. A single permittivity is a mean over directions, and the single index and the reflectance follow from the mean electronic permittivity. The principal indices are listed lowest first, and the birefringence is their spread.", "Tensors have x along a and y in the plane of a and b, and a Born tensor is that of the atom at its site's listed position, with a row for each direction of the field.", "The structure's stability wasn't tested in HSE06.", "The values leave out spin–orbit coupling."], "caution": "Some of these results are doubtful; see the notes after them.", "structure": {"cell": {"a": 6.018, "b": 5.908, "c": 5.996, "beta": 112.19}, "sites": [["Fe", "4e", 0.1986, 0.0169, 0.1972], ["Sb", "4e", 0.3527, 0.6319, 0.1305], ["S", "4e", 0.1415, 0.137, 0.8288]], "relaxed_in": "r²SCAN", "starting_structure": "a measured one from the Crystallography Open Database"}, "values": {"electronic_permittivity": 19.3, "refractive_index": 4.39, "principal_refractive_indices": [4.106, 4.309, 4.736], "birefringence": 0.629, "reflectance_below_the_gap": 0.396, "electronic_polarisability_Å3_per_formula_unit": 10.1, "electronic_permittivity_tensor": [[19.4, 0, 1.6], [0, 16.9, 0], [1.6, 0, 21.6]], "born_charges_e": [{"site": "Fe", "mean": -5.11, "tensor": [[-5.23, -0.42, -0.78], [-0.04, -3.92, 0.45], [-0.84, 0.19, -6.19]]}, {"site": "Sb", "mean": 3.24, "tensor": [[3.24, 0.22, 0.16], [-0.04, 2.75, -0.44], [-0.27, 0.1, 3.74]]}, {"site": "S", "mean": 1.87, "tensor": [[2.0, 0.45, 0.62], [-0.14, 1.17, -0.56], [1.1, -0.28, 2.45]]}]}, "ground_state": {"method": "r²SCAN", "program": "dft", "energy_above_hull_meV_per_atom": 114, "magnetic_order": "none"}, "notes_on_the_results": {"notes": ["Where the gap without exact exchange is narrow or closed, as it is here, HSE06's electronic permittivity can be far off.", "The remaining notes are on the crystal's structure and ground state.", "Without spin–orbit coupling, a narrow gap in r²SCAN of a compound of Sb, Te, Hg or Tl can be too wide as well as too narrow."]}, "run_times": {"this_property": ["HSE06 single point (12 atoms, 40 k-points): 24 s on 16 vCPUs (AMD EPYC).", "HSE06 DFPT permittivity and Born charges with their ground state (12 atoms, 40 k-points): 43 min on 16 vCPUs (AMD EPYC).", "HSE06 DFPT permittivity and Born charges with their ground state (12 atoms, 162 k-points): 85 min on 32 vCPUs (AMD EPYC).", "r²SCAN DFPT permittivity and Born charges with their ground state (12 atoms, 40 k-points): 93 s on 16 vCPUs (AMD EPYC).", "r²SCAN DFPT permittivity and Born charges with their ground state (12 atoms, 120 k-points, further k-points of its own for the field's response): 25 s on 16 vCPUs (AMD EPYC).", "Together these used 58 vCPU-hours."]}}